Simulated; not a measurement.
{"formula": "Sr2Si5N8", "space_group": "Pmn2_1", "property": "refractive index and optical absorption", "method": {"name": "r²SCAN by independent particles, moved to HSE06's gap, without excitons, local fields, phonons or spin–orbit coupling", "program": "dft", "known_error": "In our tests on 54 crystals with direct gaps over 1.2 eV, it missed the refractive index measured below the gap by 3% on average, while Abbe numbers were about a quarter too high, and absorption near the edge was often only half the measured."}, "notes": ["Coordinates of k are in the reciprocal axes of the conventional cell.", "The remaining notes are on the crystal's structure and ground state.", "The gap in r²SCAN is typically 20 to 30% too narrow, by our tests."], "values": {"refractive_index_at_long_wavelengths": 2.02, "electronic_permittivity": 4.09, "refractive_index_at_589_nm": 2.06, "refractive_index_at_589_nm_by_polarisation": {"along a": 2.05, "along b": 2.08, "along c": 2.05}, "birefringence_at_long_wavelengths": 0.021, "birefringence_at_589_nm": 0.024, "abbe_number": 38, "onset_of_direct_absorption_at_1_per_μm_eV": 4.71, "onset_above_band_gap_eV": 0.25, "onset_of_direct_absorption_at_10_per_μm_eV": 5.23, "direct_absorption_at_589_nm_per_μm": 0, "efficiency_of_an_ideal_solar_cell_0.5_μm_thick_by_direct_absorption_percent": 0.0}, "structure": {"cell": {"a": 5.707, "b": 6.833, "c": 9.332}, "sites": [["Sr", "2a", 0, 0.1169, 0], ["Sr", "2a", 0, 0.1285, 0.3682], ["Si", "2a", 0, 0.5801, 0.9071], ["Si", "2a", 0, 0.5982, 0.4663], ["Si", "2a", 0, 0.9453, 0.6907], ["Si", "4b", 0.2482, 0.6672, 0.1854], ["N", "2a", 0, 0.414, 0.5951], ["N", "2a", 0, 0.5746, 0.0965], ["N", "2a", 0, 0.8093, 0.8461], ["N", "2a", 0, 0.8255, 0.5299], ["N", "4b", 0.2473, 0.0872, 0.6964], ["N", "4b", 0.2494, 0.556, 0.3573]], "relaxed_in": "r²SCAN", "starting_structure": "a calculated one from the Materials Project"}, "measured": ["The measured optical gap is 4.68 eV, at an unstated temperature, by diffuse reflection, on a powder, taken here to be of the form with space group Pmn2_1 (Van den Eeckhout et al., Materials, 2011).", "A measured optical gap includes the effect of vibrations, which usually narrow it, by as much as 1 eV in the widest gaps. The exciton's binding lowers it too, and only some calculations include that. It can lie above a calculated one where the gap is indirect or forbidden, or where it is read from a Tauc plot, which depends on the kind of transition that is assumed."], "ground_state": {"method": "r²SCAN", "program": "dft", "energy_above_hull_meV_per_atom": 0, "magnetic_order": "none"}, "notes_on_the_results": {"notes": ["Every transition is moved up by 0.74 eV, which makes the least direct gap 4.51 eV, as in HSE06. The band gap in HSE06 is 4.46 eV, and without phonons nothing is absorbed between the two.", "The transition across r²SCAN's least direct gap, at a point near k = (0, 0.15, 0), is weak: its Kane energy 2|p|²/m is 0.08 eV, as a mean over polarisations (0.00 along a, 0.17 along b and 0.06 along c). The first transition at that point whose mean Kane energy is 1 eV or more lies 1.86 eV higher.", "Some polarisation reaches 1 per μm at 4.60 eV, and at 4.87 eV all of them do, a spread of 0.27 eV. By axis, it is first reached at 4.60 eV along a, 4.82 eV along b and 4.87 eV along c.", "Up to 12 eV, the mean ε₂, smoothed, has a peak of 5.2 at 8.9 eV.", "The onsets share the error of HSE06's gap. In our tests on crystals other than halides to which it gave 4 to 6 eV, HSE06 missed 14 measured band gaps by 0.4 eV on average, nearly always too narrow, and 28 edges of absorption by as much, either way."]}, "run_times": {"this_property": ["HSE06 single point with band energies (30 atoms, 18 k-points, bands at 3 k-points): 61 s on 16 vCPUs (AMD EPYC).", "r²SCAN single point with independent-particle optics, 2 runs (30 atoms, 48 k-points): 31 s (1 k-point for the optics, 69 empty bands) and 5.8 min (102 empty bands) on 4 vCPUs (AMD EPYC).", "Together these used 42 vCPU-minutes."]}}